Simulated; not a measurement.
{"formula": "CaVMoO6", "space_group": "Cc", "property": "electric field gradients and quadrupole couplings", "method": {"name": "r²SCAN+U (U = 1 eV on V and 2.7 eV on Mo)", "program": "dft", "known_error": "In our tests on 74 crystals, none a known magnet or with a U, 83 quadrupole couplings lay typically 10% from the measured ones, but small ones can be far off, and in four salts with nearly degenerate d orbitals Fe's Mössbauer splittings were mostly 1.6 to 3 times too large."}, "notes": ["The gradients are for atoms at rest. Vzz is the tensor's principal value of largest size. A coupling is the size of eQVzz/h, for the isotope's tabulated quadrupole moment Q (Stone, IAEA, INDC(NDS)-0833, 2021). A site's number counts its element's sites in the structure's order.", "The gradients are those of the magnetic state, whose order, uneven filling of the orbitals or slight distortion can give a site a gradient or an asymmetry that the structure's symmetry forbids. Where it makes a site's atoms differ, the largest is given. An NQR line leaves out the hyperfine field of that order, which would split it.", "The remaining notes are on the crystal's structure and ground state.", "r²SCAN+U can choose the wrong magnetic order, or give one to a crystal that really has none.", "A U can give moments to a compound with one d electron that really has none, as it does the metal SrVO₃, and VO₂, whose ions really pair.", "With a U, an order of the d orbitals can distort a crystal far more than it really does."], "caution": "Some of these results are doubtful; see the notes after them.", "structure": {"cell": {"a": 5.178, "b": 8.673, "c": 10.041, "beta": 91.82}, "sites": [["Ca", "4a", 0, 0.0003, 0], ["V", "4a", 0.0019, 0.329, 0.7787], ["Mo", "4a", 0.0148, 0.3305, 0.2357], ["O", "4a", 0.1198, 0.4881, 0.3655], ["O", "4a", 0.1818, 0.1897, 0.8616], ["O", "4a", 0.1871, 0.1842, 0.3637], ["O", "4a", 0.3123, 0.3148, 0.1465], ["O", "4a", 0.3205, 0.3223, 0.657], ["O", "4a", 0.3666, 0.0025, 0.6521]], "relaxed_in": "r²SCAN+U (U = 1 eV on V and 2.7 eV on Mo)", "starting_structure": "a calculated one from the Alexandria database"}, "values": {"sites": {"Ca": {"Vzz_1e21_V_per_m2": 1.17, "asymmetry": 0.64, "isotope": "43Ca", "quadrupole_coupling_size_MHz": 1.15, "highest_NQR_line_MHz": 0.237}, "V": {"Vzz_1e21_V_per_m2": 5.34, "asymmetry": 0.14, "Vzz_axis": "towards a neighbouring O", "isotope": "51V", "quadrupole_coupling_size_MHz": 6.71, "highest_NQR_line_MHz": 1.43}, "Mo": {"Vzz_1e21_V_per_m2": 12.6, "asymmetry": 0.54, "isotope": "95Mo", "quadrupole_coupling_size_MHz": 6.68, "highest_NQR_line_MHz": 1.91}, "O1": {"Vzz_1e21_V_per_m2": -4.38, "asymmetry": 0.66, "isotope": "17O", "quadrupole_coupling_size_MHz": 2.71, "highest_NQR_line_MHz": 0.758}, "O2": {"Vzz_1e21_V_per_m2": 1.21, "asymmetry": 0.97, "isotope": "17O", "quadrupole_coupling_size_MHz": 0.75, "highest_NQR_line_MHz": 0.199}, "O3": {"Vzz_1e21_V_per_m2": 2.66, "asymmetry": 0.51, "isotope": "17O", "quadrupole_coupling_size_MHz": 1.64, "highest_NQR_line_MHz": 0.472}, "O4": {"Vzz_1e21_V_per_m2": 1.78, "asymmetry": 0.68, "isotope": "17O", "quadrupole_coupling_size_MHz": 1.1, "highest_NQR_line_MHz": 0.307}, "O5": {"Vzz_1e21_V_per_m2": 1.54, "asymmetry": 0.59, "isotope": "17O", "quadrupole_coupling_size_MHz": 0.951, "highest_NQR_line_MHz": 0.269}, "O6": {"Vzz_1e21_V_per_m2": -1.92, "asymmetry": 0.41, "isotope": "17O", "quadrupole_coupling_size_MHz": 1.19, "highest_NQR_line_MHz": 0.346}}}, "ground_state": {"method": "r²SCAN+U", "program": "dft", "energy_above_hull_meV_per_atom": 93, "magnetic_order": "ferromagnetic", "kind_of_order_is_decided_in_this_method": false}, "notes_on_the_results": {"notes": ["Among the atoms of V, Vzz lies along 2 different directions.", "By Löwdin's projections, V's d orbitals hold 3.20 electrons, and dxy + dx²−y² − (dxz + dyz)/2 − dz² is +0.52, with z along the axis of Vzz. These counts move charge from anions to cations, so they compare only between sites with like neighbours, and to about 0.03 electron. A positive imbalance makes Vzz more positive, but uneven p orbitals, which aren't counted, often outweigh it.", "Where the asymmetry is near 1, Vzz's sign and axis say little.", "The remaining notes are on the crystal's structure and ground state.", "The crystal's relaxation began in space group P-31c with 18 atoms in the primitive cell, and didn't keep that symmetry.", "The magnetic order is undecided, since the lowest states are too close to rank with confidence.", "The electrons with a U may settle in several states, and this is the lowest that a search found in this cell."]}, "run_times": {"this_property": ["r²SCAN+U single point with electric field gradients (18 atoms, 196 k-points, spin-polarised): 40 s on 16 vCPUs (AMD EPYC).", "r²SCAN+U single point (18 atoms, 196 k-points, spin-polarised): 64 s on 16 vCPUs (AMD EPYC).", "Together these used 28 vCPU-minutes."]}}